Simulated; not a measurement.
{"formula": "Ca2MgIr4Ge3", "space_group": "P-4m2", "property": "electric field gradients and quadrupole couplings", "method": {"name": "r²SCAN", "program": "dft", "known_error": "These runs use's own PAW data, which differ from the ground state's."}, "notes": ["The gradients are for atoms at rest. Vzz is the tensor's principal value of largest size. A coupling is the size of eQVzz/h, for the isotope's tabulated quadrupole moment Q (Stone, IAEA, INDC(NDS)-0833, 2021). A site's number counts its element's sites in the structure's order.", "Spin–orbit coupling is left out, which can move the gradients at and beside Ir. In our tests it moved some heavy elements' by next to nothing, and Bi's in Bi₂Se₃ by over half."], "caution": "Some of these results are doubtful; see the notes after them.", "structure": {"cell": {"a": 4.146, "c": 10.544}, "sites": [["Ca", "2g", 0, 0.5, 0.2555], ["Mg", "1a", 0, 0, 0], ["Ir", "1c", 0.5, 0.5, 0.5], ["Ir", "1d", 0, 0, 0.5], ["Ir", "2g", 0, 0.5, 0.8576], ["Ge", "1b", 0.5, 0.5, 0], ["Ge", "2g", 0, 0.5, 0.6261]], "relaxed_in": "r²SCAN", "starting_structure": "a calculated one from the Alexandria database"}, "values": {"sites": {"Ca": {"Vzz_1e21_V_per_m2": 1.05, "asymmetry": 0.16, "isotope": "43Ca", "quadrupole_coupling_size_MHz": 1.04, "highest_NQR_line_MHz": 0.222}, "Mg": {"Vzz_1e21_V_per_m2": 0.07, "asymmetry": 0.0, "isotope": "25Mg", "quadrupole_coupling_size_MHz": 0.336, "highest_NQR_line_MHz": 0.101}, "Ir1": {"Vzz_1e21_V_per_m2": 20.3, "asymmetry": 0.0, "Vzz_axis": "along c", "isotope": "191Ir", "quadrupole_coupling_size_MHz": 400, "highest_NQR_line_MHz": 200}, "Ir2": {"Vzz_1e21_V_per_m2": 19.2, "asymmetry": 0.0, "Vzz_axis": "along c", "isotope": "191Ir", "quadrupole_coupling_size_MHz": 379, "highest_NQR_line_MHz": 190}, "Ir3": {"Vzz_1e21_V_per_m2": -20.6, "asymmetry": 0.77, "Vzz_axis": "along c (towards a neighbouring Ge)", "isotope": "191Ir", "quadrupole_coupling_size_MHz": 406, "highest_NQR_line_MHz": 222}, "Ge1": {"Vzz_1e21_V_per_m2": -0.57, "asymmetry": 0.0, "isotope": "73Ge", "quadrupole_coupling_size_MHz": 2.71, "highest_NQR_line_MHz": 0.451}, "Ge2": {"Vzz_1e21_V_per_m2": -5.55, "asymmetry": 0.01, "isotope": "73Ge", "quadrupole_coupling_size_MHz": 26.3, "highest_NQR_line_MHz": 4.38}}}, "ground_state": {"method": "r²SCAN", "program": "dft", "energy_above_hull_meV_per_atom": 0, "magnetic_order": "none"}, "notes_on_the_results": {"notes": ["By Löwdin's projections in the DFT code, Ir1's d orbitals hold 8.13 electrons, and dxy + dx²−y² − (dxz + dyz)/2 − dz² is −0.21, with z along the axis of Vzz; Ir2's d orbitals hold 8.13 electrons, and dxy + dx²−y² − (dxz + dyz)/2 − dz² is −0.22, with z along the axis of Vzz; Ir3's d orbitals hold 8.41 electrons, and dxy + dx²−y² − (dxz + dyz)/2 − dz² is +0.19, with z along the axis of Vzz. These counts move charge from anions to cations, so they compare only between sites with like neighbours, and to about 0.03 electron. A positive imbalance makes Vzz more positive, but uneven p orbitals, which aren't counted, often outweigh it.", "The gradient at Ir1, Ir2 and Ir3 is less sure than the known error says.", "At Ca, Mg, Ge1 and Ge2, a coarser mesh of k-points may change the gradient by up to a quarter, or by 0.04 × 10²¹ V/m² where it is small."]}, "run_times": {"this_property": ["r²SCAN single point with electric field gradients (10 atoms, 2,250 k-points): 93 s on 4 vCPUs (Intel Xeon).", "r²SCAN single point with electric field gradients on a coarser k-mesh as a check (10 atoms, 968 k-points): 44 s on 4 vCPUs (Intel Xeon).", "r²SCAN single point (10 atoms, 486 k-points): 43 s on 4 vCPUs (AMD EPYC).", "Together these used 12 vCPU-minutes."]}}